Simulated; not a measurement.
{"formula": "HoMnB4", "space_group": "Pbam", "property": "relaxed structure and formation energy", "method": {"name": "r²SCAN", "program": "our DFT code", "known_error": "On magnetic metals in our tests, it missed measured formation enthalpies by 0.08 eV per atom and volumes by 2% on average. Its competing phases and elements may have used one too. Put on one zero, their energies agreed within 0.13 meV per atom in nine of ten, but about one magnetic run in fifty ended in another state."}, "notes": ["A learned potential took the relaxation's first steps, and DFT finished it. No distortion of lower symmetry was looked for, except any that an order of spins or orbitals brings, so the crystal may be unstable against one.", "The hull is built from a list of measured and predicted phases of these elements, in the same method. Most of those were relaxed by a learned potential and then loosely by DFT, which in a few left the potential's cell as it was.", "The states at the Fermi level are averaged over about 0.1 eV.", "A label such as B1 counts that element's sites, in the structure's order.", "Our list of phases has no other structure of this formula, so none was compared.", "Ho is calculated as trivalent, with its 4f electrons held in the core, so their moment and levels are left out. Its PAW file is pslibrary's, regenerated with an added f projector that was set by agreement with VASP.", "Holding 4f in the core leaves false steps in formation energy from one lanthanide to the next. The energy above the hull mostly cancels these steps. A frozen 4f shell overstates the lanthanides' contraction. In our r²SCAN tests against measured cells, insulators' volumes were typically 2% too large with Pr or Nd and 1 to 2% too small with Dy to Tm, against 0.5% too large with Y, La or Lu.", "r²SCAN can give a metal moments that are too large, or that the real one lacks, and can choose the wrong order."], "values": {"formation_energy_eV_per_atom": -0.689, "energy_above_hull_meV_per_atom": 0, "band_gap_eV": 0.0, "states_at_fermi_level_per_eV_per_atom": 0.29, "unenhanced_sommerfeld_coefficient_mJ_per_K2_per_mol_of_atoms": 0.69, "density_g_per_cm3": 7.62, "volume_Å3_per_atom": 9.55, "magnetic_order_without_4f_moments": "antiferromagnetic", "kind_of_order_is_decided_in_this_method": true, "net_moment_without_4f_moments_μB_per_formula_unit": 0.0, "dimensions_of_bonding": 3, "is_polar": false, "nearest_neighbours_Å": {"B–B": 1.71, "Mn–B": 2.22, "Ho–B": 2.57}, "neighbours": {"Ho": "14 B at 2.57 to 2.71 Å, 4 Mn (1 at 3.02, 1 at 3.03 and 2 at 3.07 Å) and 2 Ho at 3.38 Å", "Mn": "10 B at 2.22 to 2.28 Å, 1 Mn at 2.52 Å and 4 Ho (1 at 3.02, 1 at 3.03 and 2 at 3.07 Å)", "B1": "3 B (1 at 1.74, 1 at 1.82 and 1 at 1.83 Å), 2 Mn at 2.26 Å and 4 Ho (2 at 2.64 and 2 at 2.71 Å)", "B2": "3 B (1 at 1.71, 1 at 1.73 and 1 at 1.74 Å), 4 Mn (2 at 2.27 and 2 at 2.28 Å) and 2 Ho at 2.57 Å", "B3": "3 B (1 at 1.73, 1 at 1.79 and 1 at 1.81 Å), 2 Mn at 2.26 Å and 4 Ho (2 at 2.67 and 2 at 2.69 Å)", "B4": "3 B (1 at 1.81, 1 at 1.82 and 1 at 1.83 Å), 2 Mn at 2.22 Å and 4 Ho (2 at 2.67 and 2 at 2.70 Å)"}, "lowest_mixture_of_other_formulas": [{"formula": "HoB4", "space_group": "P4/mbm", "share_of_atoms": 0.417, "formation_energy_eV_per_atom": -0.671, "structure_is_from": "the Materials Project"}, {"formula": "Ho3MnB7", "space_group": "Cmcm", "share_of_atoms": 0.306, "formation_energy_eV_per_atom": -0.678, "structure_is_from": "the Materials Project"}, {"formula": "MnB", "space_group": "Pnma", "share_of_atoms": 0.278, "formation_energy_eV_per_atom": -0.468, "structure_is_from": "the Materials Project"}], "energy_above_that_mixture_meV_per_atom": -72}, "structure": {"cell": {"a": 5.922, "b": 11.464, "c": 3.377}, "sites": [["Ho", "4g", 0.1269, 0.15, 0], ["Mn", "4g", 0.1308, 0.4131, 0], ["B", "4h", 0.0244, 0.6913, 0.5], ["B", "4h", 0.113, 0.5465, 0.5], ["B", "4h", 0.1374, 0.9678, 0.5], ["B", "4h", 0.2162, 0.8148, 0.5]], "relaxed_in": "r²SCAN", "before_relaxation": {"source": "a calculated one from the Materials Project", "space_group": "Pbam", "cell": {"a": 5.925, "b": 11.469, "c": 3.374}, "sites": [["Ho", "4g", 0.1272, 0.1502, 0], ["Mn", "4g", 0.1319, 0.4136, 0], ["B", "4h", 0.0236, 0.6911, 0.5], ["B", "4h", 0.1128, 0.5466, 0.5], ["B", "4h", 0.1377, 0.9678, 0.5], ["B", "4h", 0.2162, 0.815, 0.5]]}}, "notes_on_the_results": {"notes": ["The formation energy is relative to hcp Ho (taken without spin, though weak 5d moments would lower it by about 20 meV per atom), antiferromagnetic δ-Mn (lower in r²SCAN than its usual form) and α-rhombohedral B.", "The relaxed crystal is itself among the listed phases, one from the Materials Project, and the Materials Project or the COD lists a sample in its space group."]}, "run_times": {"relaxation_and_ground_state": ["The learned potential PET-OMat, first guess at the structure, which DFT may not use (24 atoms): 8 s on 4 vCPUs (Intel Xeon).", "Our DFT code, r²SCAN single point (24 atoms, 48 k-points, spin-polarised): 22 s on 4 vCPUs (AMD EPYC).", "Our DFT code, r²SCAN single point, 25 runs: from 10 s (24 atoms, 216 k-points, light settings) to 93 s (48 atoms, 96 k-points, spin-polarised, light settings) on 16 vCPUs, summing to 13 min.", "Our DFT code, r²SCAN relaxation, 6 runs: from 17 s (24 atoms, 180 k-points, 6 steps) to 64 s (48 atoms, 96 k-points, spin-polarised, 5 steps) on 16 vCPUs (AMD EPYC), summing to 4.0 min.", "Our DFT code, r²SCAN single point (24 atoms, 216 k-points, spin-polarised, light settings): 37 s on 16 vCPUs (AMD EPYC).", "Our DFT code, r²SCAN relaxation (24 atoms, 162 k-points, spin-polarised, 8 steps): 5.1 min on 16 vCPUs (AMD EPYC).", "Our DFT code, r²SCAN single point with band energies (24 atoms, 480 k-points, bands at 256 k-points, spin-polarised): 66 s on 16 vCPUs (AMD EPYC).", "Together these used 6.5 vCPU-hours."]}}